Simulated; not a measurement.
{"formula": "SrTe2", "space_group": "C2/c", "property": "relaxed structure and formation energy", "method": {"name": "r²SCAN+rVV10", "program": "dft"}, "notes": ["The values with spin–orbit coupling rest on a further run, with no atom moved. All the others leave it out.", "The hull is built from a list of measured and predicted phases of these elements, in the same method. Most of those were relaxed by a learned potential and then loosely by DFT, which in a few left the potential's cell as it was.", "The formation energy is relative to fcc Sr (ferromagnetic in r²SCAN+rVV10, unlike the real metal; the moments lower that metal by about 8 meV per Sr atom) and trigonal Te."], "caution": "Some of these results are doubtful; see the notes after them.", "values": {"formation_energy_eV_per_atom": -1.291, "energy_above_hull_meV_per_atom": 69, "cohesive_energy_eV_per_atom": 3.61, "band_gap_eV": 0.35, "gap_is_direct": false, "least_direct_gap_eV": 0.43, "density_g_per_cm3": 5.25, "volume_Å3_per_atom": 36.11, "magnetic_order": "none", "formation_energy_with_spin_orbit_eV_per_atom": -1.284, "band_gap_with_spin_orbit_eV": 0.3, "least_direct_gap_with_spin_orbit_eV": 0.34, "dimensions_of_bonding": 3, "is_polar": false, "nearest_neighbours_Å": {"Te–Te": 2.85, "Sr–Te": 3.4}, "neighbours": {"Sr": "8 Te (2 at 3.40, 4 at 3.42 and 2 at 3.45 Å)", "Te": "2 Te at 2.85 and 3.17 Å and 4 Sr (1 at 3.40, 2 at 3.42 and 1 at 3.45 Å)"}, "lowest_mixture_of_other_formulas": [{"formula": "SrTe", "space_group": "Fm-3m", "share_of_atoms": 0.667, "formation_energy_eV_per_atom": -2.04, "structure_is_from": "the Materials Project"}, {"formula": "Te", "share_of_atoms": 0.333}], "energy_above_that_mixture_meV_per_atom": 69}, "structure": {"cell": {"a": 10.645, "b": 5.048, "c": 9.341, "beta": 120.32}, "sites": [["Sr", "4e", 0, 0.1171, 0.25], ["Te", "8f", 0.1528, 0.387, 0.0374]], "relaxed_in": "r²SCAN+rVV10", "before_relaxation": {"source": "a guess, made by putting other elements into a known structure and scaling its cell", "space_group": "C2/c", "cell": {"a": 10.191, "b": 5.115, "c": 9.688, "beta": 118.48}, "sites": [["Sr", "4e", 0, 0.131, 0.25], ["Te", "8f", 0.16, 0.366, 0.0248]]}}, "notes_on_the_results": {"notes": ["DFT reaches this structure both by itself and after a learned potential has taken the relaxation's first steps. No distortion of lower symmetry was looked for, except any that an order of spins or orbitals brings, so the crystal may be unstable against one.", "With a gap as narrow as this crystal's, r²SCAN+rVV10 can put the wrong valley lowest, as it does in Ge.", "Through its 8 Te, Sr shares edges with 10 Sr, and corners with 4 Sr.", "Another structure of this formula, one built by analogy with a form of BaTe₂, in space group I4/mcm, lies 57 meV per atom below the crystal. That structure has a formation energy of −1.347 eV per atom and 34.3 Å³ per atom, and is listed with 6 atoms in its primitive cell. On its own mesh of k-points, that structure's gap is 0.5 eV in r²SCAN+rVV10 (a full calculation, which looks between those k-points, may find it up to 1 eV narrower, or closed).", "No moments survive from a start with parallel spins.", "The band gap is indirect, from Γ to the zone-boundary point k = (0.5, 0.5, −0.5). The least direct gap lies at the zone-boundary point k = (0.5, 0.5, −0.5). Here k is in the reciprocal axes of the conventional cell.", "Spin–orbit coupling changes the gap by at most a third, and on average narrows the direct gaps by under a third of the least one, so the bands are taken not to be inverted by it.", "In r²SCAN+rVV10, a gap as narrow as this crystal's is often half the real one, or less."], "on_the_method": {"known_error": "On compounds with a large volume per atom in our tests, it missed measured formation enthalpies by 0.06 eV per atom and volumes by 1.7% on average. Its competing phases and elements may have used any of our builds. Put on one zero, their energies agreed within 0.13 meV per atom in nine of ten, but about one magnetic run in fifty ended in another state."}}, "run_times": {"relaxation_and_ground_state": ["The learned potential PET-MAD, first guess at the structure, which DFT may not use (6 atoms): 10 s on 4 vCPUs (Intel Xeon).", "r²SCAN+rVV10 single point, 5 runs (6 atoms): from 6 s (60 k-points) to 14 s (60 k-points, spin-polarised, light settings) on 4 vCPUs (Intel Xeon), summing to 55 s.", "r²SCAN+rVV10 relaxation, 2 runs (6 atoms, 192 k-points): 6 s (2 steps) and 14 s (9 steps) on 16 vCPUs (AMD EPYC).", "r²SCAN+rVV10 relaxation, 2 runs (6 atoms): 10 s (30 k-points, 7 steps) and 12 s (48 k-points, 2 steps) on 4 vCPUs (Intel Xeon).", "r²SCAN+rVV10 single point with band energies (6 atoms, 108 k-points, bands at 183 k-points): 9 s on 16 vCPUs (AMD EPYC).", "r²SCAN+rVV10 single point with band energies (6 atoms, 108 k-points, bands at 42 k-points): 8 s on 4 vCPUs (AMD EPYC).", "r²SCAN+rVV10+SOC single point with band energies, 2 runs (6 atoms, 60 k-points): 7 s (bands at 10 k-points) and 14 s (with a search for the band edges over many further k-points) on 16 vCPUs (AMD EPYC).", "Together these used 20 vCPU-minutes."]}}